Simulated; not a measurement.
{"fragment": "CO2", "formula": "CO2", "face": "Al₃Ta(110)", "about": "Part of a network of reactions for the thermal atomic layer deposition of Al3Ta on itself. The slab was cut from the crystal at rev-vdW-DF2's lattice (a = 3.846, c = 8.550 Å), and is 8.1 Å thick, with its lowest 57% of atoms held and Al outermost. In rev-vdW-DF2 it had the lowest surface energy of 23 endings of 9 low-index faces that aren't polar, each in its smallest cell, at chemical potentials midway between those of the film's equilibria with its two neighbouring solids. In rev-vdW-DF2's tests of this slab with Cl, CO and an adatom, a finer k-mesh than the energies' moved an energy of adsorption by up to 0.01 eV (0.7%), a wider cell (where the site was the same) by 0.01 eV (0.6%), and more held layers by 0.04 eV (2.3%), where the percentages are of those energies' mean size.", "method": "Plane-wave PAW DFT. rev-vdW-DF2 made the structures and vibrations, from starts that learned potentials proposed, and r²SCAN+rVV10, optB88-vdW and RPBE are single points on those structures. optB88-vdW is close kin to rev-vdW-DF2, so their agreement shows little, and RPBE has no dispersion, so it binds large fragments too weakly. A star marks what is adsorbed. Each fragment is alone in its cell on a clean face, where a film that grows is crowded and rough. Energies are electronic, with no zero-point energy unless they say so. The slab is Al66Ta18, with its lowest 48 atoms held, in a cell of 1.40 nm² by 25 Å, with a dipole correction. Its k-mesh is 2×2 shifted for structures and 3×3 for energies, which are extrapolated from a Gaussian smearing of 0.2 eV. Each energy had a search for lower electronic states. rev-vdW-DF2's also tested for a magnet, and the other methods have spin only where it found one. Free molecules and solids were relaxed in rev-vdW-DF2 too, in cells and meshes of their own, and each method has one cutoff for them and the slab. Atoms count as bonded within 1.22 times the sum of their covalent radii plus 0.1 Å, and hollows of different stacking aren't told apart. Wavenumbers are with the slab held still, so by the reduced mass the stretch of a bond to one of its atoms is too low, by up to about half where that atom is much the lighter.", "search": "The learned potential PET-MAD relaxed 112 starts, which were made by docking it at random sites. It then tried 64 changes to the lowest. Another learned potential relaxed 144 more starts. DFT relaxed 4 of the proposed structures.", "known_errors": ["Against 9 binding energies of H, O and small molecules on Ru, Rh and Ir, derived from measurements, the mean absolute error was 0.33 eV (29% of the mean size) in rev-vdW-DF2, 0.49 (43%) in r²SCAN+rVV10, 0.33 (29%) in optB88-vdW and 0.29 (25%) in RPBE. In rev-vdW-DF2, all of them were too strong. RPBE's error is mostly that of NH₃ and two alkanes, which it binds too weakly or not at all. In rev-vdW-DF2, 7 differences between them of over 0.2 eV (0.61 on average) were 25% off, and 100% had the right sign. So rev-vdW-DF2 missed our pass mark (0.2 eV and 25%, with differences under 50% off and 85% right in sign). Trends between faces are barely tested. No measured case had a halogen, a precursor or a large ligand, or was on Mo or a compound.", "A random 75 early fragments were searched again, about three times as hard and from another seed. In rev-vdW-DF2 that found a state over 0.1 eV lower (3% of a mean formation energy) in 6 of them, by at most 0.8 eV. The larger ones among them had had about 50 to 65 starts on PET-MAD, where later ones have 112."], "first_starts_that_became_something_else_on_PET-MAD": {"CO* + O*": 34}, "adsorption_energy_eV": {"reaction": "CO2(g) → CO2*", "rev-vdW-DF2": -0.99, "r²SCAN+rVV10": -1.03, "optB88-vdW": -1.03, "RPBE": -0.19, "range": "0.84 eV, 104% of their mean size (0.04 eV without RPBE)", "signs": "agree"}, "formation_energy_eV": {"reaction": "2 H2O(g) + CH4(g) → CO2* + 4 H2(g)", "rev-vdW-DF2": 0.99, "r²SCAN+rVV10": 1.3, "optB88-vdW": 0.84, "RPBE": 1.83, "range": "0.99 eV, 80% of their mean size (0.46 eV without RPBE)", "signs": "agree"}, "desorption": {"about": "Whole, by detailed balance with an ideal gas, assuming that every collision sticks with no barrier, on 15 sites a nm². It may react sooner. The adsorbate's atoms vibrate harmonically on a rigid slab, with imaginary modes and those under 50 cm⁻¹ raised to that, which understates the entropy of what is loosely bound.", "°C": [200, 300, 400], "rev-vdW-DF2_zero_point_change_on_adsorbing_eV": -0.0, "free_energy_of_adsorption_at_10_Pa_eV": {"rev-vdW-DF2": [0.2, 0.45, 0.69], "r²SCAN+rVV10": [0.16, 0.41, 0.65], "optB88-vdW": [0.15, 0.4, 0.65]}, "log10_rate_constant_per_s": {"rev-vdW-DF2": [6.2, 8.0, 9.2], "r²SCAN+rVV10": [5.7, 7.6, 8.9], "optB88-vdW": [5.7, 7.6, 8.9], "range": [0.5, 0.4, 0.3]}, "unbound_at_this_structure_or_too_weakly_bound_for_a_rate_in": ["RPBE"]}, "in_rev-vdW-DF2": {"bonded": "O to 1 Al (×2); C to 2 Al and 1 Ta", "bonds_to_the_slab_Å": {"O1–Al(s)": [1.86], "C2–Ta(s)": [2.33], "C2–Al(s)": [2.42, 2.42], "O3–Al(s)": [1.86]}, "own_bonds_Å": {"O1–C2": 1.31, "C2–O3": 1.31}, "bader_charge_e": -1.72, "bader_charges_e": {"O1": -1.32, "C2": 0.92, "O3": -1.32}, "work_function_eV": {"clean": 4.01, "with_it": 4.39}, "d_band_centre_of_the_bonded_atoms_when_clean_eV": 0.47, "largest_move_of_a_slab_atom_Å": 0.15, "wavenumbers_cm-1": "128 140 269 323 442 528 770 1101 1231", "poses_and_their_eV_above_it_on_the_structures_mesh": [["O to 1 Al (×2); C to 2 Al and 1 Ta", 0.0], ["O to 2 Al; C to 2 Al and 1 Ta; O to 1 Al", 0.12], ["O to 1 Al (×2); C to 2 Al and 1 Ta", 0.21], ["O to 1 Al; C to 1 Al", 0.43]], "structure_Å": "O1 0.00 0.00 1.60; C2 0.32 -1.11 0.97; O3 0.00 -2.22 1.60; Al(s) -0.12 1.11 0.12; Ta(s) 1.20 -1.11 -1.18; Al(s) -0.13 -3.33 0.12"}, "run_times": ["a search for a fragment's poses with the learned potential PET-MAD (87 atoms): 628 s on 16 vCPUs (Intel Xeon).", "relaxations with a learned potential, and not DFT (87 atoms): 23 s on one shared H100.", "rev-vdW-DF2 relaxation of a slab, 5 runs (84 to 87 atoms): 35 to 149 s each on 16 vCPUs (AMD EPYC, Intel Xeon).", "rev-vdW-DF2 single point on a slab, with a search for lower electronic states, 3 runs (84 to 87 atoms): 18 to 300 s each on 16 vCPUs (AMD EPYC).", "r²SCAN+rVV10 single point on a slab, with a search for lower electronic states, 2 runs (84 to 87 atoms): 126 to 144 s each on 16 vCPUs (AMD EPYC).", "optB88-vdW single point on a slab, with a search for lower electronic states, 2 runs (84 to 87 atoms): 29 to 54 s each on 16 vCPUs (AMD EPYC).", "RPBE single point on a slab, with a search for lower electronic states, 2 runs (84 to 87 atoms): 28 s each on 16 vCPUs (AMD EPYC).", "rev-vdW-DF2 force constants of an adsorbate by finite differences in the DFT code (87 atoms): 251 s on 16 vCPUs (AMD EPYC)."]}